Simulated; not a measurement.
{"formula": "Zn2GaPN4", "space_group": "I-4", "property": "elastic stiffness", "method": {"name": "r²SCAN, from the stresses under strains of about 1% with the atoms relaxed, at 0 K", "program": "dft", "known_error": "In our tests of r²SCAN on semiconductors and insulators without moments, the bulk modulus was typically 6% from the measured one (167 crystals), and the shear modulus 4%, mostly too high (57)."}, "notes": ["The constants are the independent ones, in Voigt's notation, with x along a and y in the plane of a and b.", "The first three moduli are a polycrystal's, as Hill's means of Reuss's and Voigt's bounds, and they give the sound speeds and the Debye temperature. The hydrostatic bulk modulus is a single crystal's, in the limit of zero pressure. The minimum conductivity is Cahill's estimate of what vibrations alone would carry in the same solid fully disordered, at high temperature, and isn't the crystal's.", "An elastically stable crystal can still have unstable vibrations.", "The remaining notes are on the crystal's structure and ground state.", "The gap in r²SCAN is typically 20 to 30% too narrow, by our tests."], "caution": "The crystal's structure or ground state is in some doubt; see the notes after the results.", "structure": {"cell": {"a": 4.471, "c": 8.479}, "sites": [["Zn", "2a", 0, 0, 0], ["Zn", "2c", 0, 0.5, 0.25], ["Ga", "2b", 0, 0, 0.5], ["P", "2d", 0, 0.5, 0.75], ["N", "8g", 0.2047, 0.2784, 0.6363]], "relaxed_in": "r²SCAN", "starting_structure": "a calculated one from the Alexandria database"}, "values": {"bulk_modulus_GPa": 200, "shear_modulus_GPa": 110, "young_modulus_GPa": 279, "poisson_ratio": 0.27, "elastically_stable": true, "elastic_constants_GPa": {"C11": 298, "C12": 141, "C13": 160, "C33": 284, "C44": 156, "C66": 138, "C16": 0.4}, "density_g_per_cm3": 5.63, "hydrostatic_bulk_modulus_GPa": 200, "bulk_modulus_bounds_GPa": [200, 200], "shear_modulus_bounds_GPa": [102, 118], "universal_anisotropy_index": 0.79, "bulk_over_shear_modulus": 1.82, "young_moduli_along_x_y_z_GPa": [196, 196, 168], "linear_compressibilities_along_x_y_z_per_TPa": [1.69, 1.69, 1.63], "longitudinal_sound_speed_km_per_s": 7.84, "transverse_sound_speed_km_per_s": 4.42, "mean_sound_speed_km_per_s": 4.92, "debye_temperature_K": 666, "minimum_lattice_thermal_conductivity_W_per_m_K": 1.9}, "ground_state": {"method": "r²SCAN", "program": "dft", "energy_above_hull_meV_per_atom": 12, "magnetic_order": "none"}, "notes_on_the_results": {"notes": ["The remaining notes are on the crystal's structure and ground state.", "The crystal lies 12 meV per atom above another structure of this formula, one from our own calculations in space group Pc."]}, "run_times": {"this_property": ["r²SCAN relaxation in a fixed cell for the elastic constants, 3 runs (8 atoms, 200 k-points): from 5 s (1 step) to 58 s (4 steps) on 4 vCPUs, summing to 1.9 min.", "r²SCAN relaxation in a fixed cell for the elastic constants, 2 runs (8 atoms, 200 k-points): 15 s (5 steps) and 51 s (7 steps) on 16 vCPUs (AMD EPYC).", "Together these used 25 vCPU-minutes."]}}